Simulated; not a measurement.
{"formula": "Sc2Sb", "space_group": "P4/nmm", "property": "surface energy and work function", "of": {"face": "(1 1 0)", "termination": "half a plane of Sc, with ScSb at 1.49 Å beneath it as cut"}, "method": {"name": "r²SCAN on a slab", "program": "dft", "known_error": "In our r²SCAN tests on four faces of Fe and Ni, work functions were 0.25 to 1.0 eV too low, and Fe's mean surface energy matched measurement; other magnets' are untested."}, "notes": ["The slab was started in the crystal's magnetic order, and no other was tried at the face.", "The surface stress is rough: in our test on one face of a metal, it went from 0.8 to 1.9 N/m with the mesh and the thickness.", "The moments are sizes, for each element's outermost atoms, however deep those lie. Each is within a sphere whose radius is about 0.4 of its atom's shortest bond, so a change in that bond at the face changes the value by that alone.", "The cut leaves half of one plane on each side, and a face that ends in a whole plane can have very different values.", "The cut breaks 17.1 Sc–Sb (3.03 to 3.04 Å) and 12.8 Sc–Sc (2.98 to 3.43 Å) bonds per nm², for the two new faces together.", "The slab is bare and stoichiometric. A learned potential (PET-OMat) chose its cut and starting positions, from which r²SCAN relaxed it. A reconstruction may have been missed, and no other thickness was tried.", "The values leave out spin–orbit coupling.", "The remaining notes are on the crystal's structure and ground state.", "r²SCAN can give a metal moments that are too large, or that the real one lacks, and can choose the wrong order."], "caution": "The crystal's structure or ground state is in some doubt; see the notes after the results.", "values": {"surface_energy_J_per_m2": 1.11, "work_function_eV": 3.35, "tensile_surface_stress_averaged_over_directions_N_per_m": 0.9, "outer_atoms_move_out_from_slab_middle_A": {"Sc": -0.05}, "moment_within_spheres_of_topmost_atoms_μB": {"Sc": 0.65}, "their_moment_within_spheres_in_the_crystal_μB": {"Sc": 0.32}}, "structure": {"origin_choice": 2, "cell": {"a": 4.219, "c": 7.834}, "sites": [["Sc", "2a", 0.75, 0.25, 0], ["Sc", "2c", 0.25, 0.25, 0.3446], ["Sb", "2c", 0.25, 0.25, 0.7199]], "relaxed_in": "r²SCAN", "starting_structure": "a measured one from the Crystallography Open Database", "slab": {"atoms": 48, "thickness_A": 11.9, "surface_cell": {"a": 5.97, "b": 15.67, "gamma": 90.0}}}, "ground_state": {"method": "r²SCAN", "program": "dft", "energy_above_hull_meV_per_atom": 0, "magnetic_order": "ferromagnetic", "kind_of_order_is_decided_in_this_method": false}, "notes_on_the_results": {"notes": ["Another cut of this face gives 1.1 J/m², as the mean of its two sides.", "The remaining notes are on the crystal's structure and ground state.", "The magnetic order is undecided, since the lowest states are too close to rank with confidence."]}, "run_times": {"this_property": ["The learned potential PET-OMat, first guess at the structure, which DFT may not use (6 atoms): 7 s on 4 vCPUs (Intel Xeon).", "The learned potential PET-OMat, screening and relaxations of candidate slabs, 3 runs (at most 96 atoms): from 25 s (1 face) to 81 s (13 faces) on 16 vCPUs, summing to 2.4 min.", "r²SCAN relaxation in a fixed cell, 4 runs (spin-polarised, cell with vacuum): from 21 s (12 atoms, 81 k-points, 4 steps) to 2.7 min (24 atoms, 35 k-points, 5 steps) on 16 vCPUs, summing to 6.2 min.", "r²SCAN single point, 8 runs (spin-polarised): from 18 s (6 atoms, 1,521 k-points) to 3.7 min (24 atoms, 70 k-points, cell with vacuum) on 16 vCPUs, summing to 12 min.", "Together these used 5.5 vCPU-hours.", "These runs were for 4 cuts of its faces together."]}}